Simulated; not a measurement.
{"series": "The hops that limit the travel of guests with a vacancy of In in zinc-blende InP, at the charge -4", "what_changes": "the guest", "about": "These values are gathered from the members' own records, and the series may have further members that aren't given here. A pair of members is compared in the methods that have both. The methods disagree on it if two put it in opposite orders, each by more than any stated margin, and it's otherwise too close to tell if one is within that margin. Signs are counted likewise. A percentage is null where the mean size is within the margin. Agreement between methods doesn't show that they're right.", "quantities": [{"quantity": "the migration volume, in Å³", "methods_and_checks": ["Plane-wave PAW DFT, from supercells' stresses, with each method on its own lattice. This kind missed its check against measurements. The main methods missed five measured migration volumes, all small, by 93% of their mean size on average. Only one was in a host with a gap, germanium, where r²SCAN has the right sign but over twice the size. No saddle's anisotropy was checked. A migration volume can depend on the supercell's size, mostly in oxides and Ge. In r²SCAN a larger supercell changed 13 of 77 migration volumes by over 10% and 0.5 Å³, with a median of 19% among those. Ten of them were among the 32 in oxides, and two among the five in Ge."], "members": [{"member": "Be on a site of In paired with a vacancy of In", "note": "The atom that moves most is Be. The guest and the vacancy have formal charges of one sign, so the pair may not stay together. In the search this pair lay above its separated parts at every Fermi level, so it isn't bound, and would last only while they can't move.", "r²SCAN": 8.8, "HSE06": 9.1, "PBEsol": 7.0}, {"member": "Ca on a site of In paired with a vacancy of In", "note": "The atom that moves most is In. The guest and the vacancy have formal charges of one sign, so the pair may not stay together.", "r²SCAN": -4.5, "HSE06": -4.9, "PBEsol": -3.9}], "agreement": {"margin": 0.7, "all methods": {"on_each_member's_sign": {"agree": 2, "disagree": 0}, "on_each_pair's_order": {"agree": 1, "disagree": 0}}, "HSE06 against r²SCAN": {"on_each_member's_sign": {"agree": 2, "disagree": 0}, "on_each_pair's_order": {"agree": 1, "disagree": 0}, "mean_difference": -0.05, "mean_absolute_difference_as_percent_of_the_mean_size": 5.3, "mean_absolute_difference_in_changes_between_members_as_percent_of_their_mean_size": 5.3}, "PBEsol against r²SCAN": {"on_each_member's_sign": {"agree": 2, "disagree": 0}, "on_each_pair's_order": {"agree": 1, "disagree": 0}, "mean_difference": -0.6, "mean_absolute_difference_as_percent_of_the_mean_size": 18.0, "mean_absolute_difference_in_changes_between_members_as_percent_of_their_mean_size": 18.0}}}]}